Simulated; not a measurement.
{"title": "the first reaction of F₂ near the C–Si dimer bond of (*Si)₂(*SiH)CH, on Si(100)-(2×1), with one H on each dimer atom", "sort": "an etchant's first reaction at a bond", "process": "chemical etching, by neutral molecules or atoms in a vacuum, with no ions, light or solvent", "equation": "the surface + F₂(g) → F (on a further Si50) + F (on a further Si53), with the surface's Si50–Si53 parted", "notation": "A star marks an atom that is bound to the rest of the solid, a dot a dangling bond, and (g) one molecule or atom in the gas.", "surface": "Si(100)-(2×1), with one H on each dimer atom. C took the place of the reacting Si atom.", "molecules": ["F₂, fluorine"], "method": {"slab": "The slab was cut from the bulk crystal, with 7 atomic layers and an H-capped back. The lowest 2 layers and their H are held. For this record DFT relaxed all but the 32 held atoms of the slab's 80 (Si₅₅CH₂₄), in a periodic cell of 10.87 by 10.87 Å at 90° (1.18 nm²) that is 25 Å high. The cell's sides and the held atoms' places were set beforehand, with our DFT code, another plane-wave PAW code.", "dft": "Plane-wave PAW DFT in VASP 6.6.1, with a cutoff of 500 eV, a 2×2 mesh of k-points shifted from Γ by 0.5 and 0.5 of a step, Gaussian smearing of 0.01 eV and a dipole correction. Each gas is one molecule in a box, at the same cutoff. The PAW datasets are VASP's C_GW_new, F_GW_new, H_GW and Si, whose projectors are applied in real space on slabs. Structures were converged on r²SCAN+rVV10's own forces, to 0.03 eV/Å unless a doubt says otherwise, by our optimiser, in which a learned potential only chooses the next point. Each energy is then a single point from a fresh start, with its total moment held at a whole number. Where a closed shell on a slab had orbitals that polarise easily, or a narrow gap, a start with opposed moments was tried too, and a triplet if that won, if the gap was narrow or, in r²SCAN+rVV10, if one atom had filled and empty levels close together. A molecule with a small gap was tried at other total moments. Other methods began from r²SCAN+rVV10's moments, and on a slab kept an open shell's total. The lowest state is given, and that search can miss a lower one. The values in HSE06-D3(BJ), rev-vdW-DF2 and RPBE are such single points on r²SCAN+rVV10's structures, and not those methods' own minima or saddles. RPBE has no dispersion term, so can put a state that dispersion binds, as it does a large adsorbed molecule, far too high. Short launches in RPBE start each run, seed its spins, and print the charges of r²SCAN+rVV10's orbitals, which they then hold still. Their energies and forces, of which VASP can warn, aren't used. HSE06's exact exchange is on VASP's coarser grid (PRECFOCK = Fast), which by an estimate puts about 1% of such cases off by 0.02 to 0.05 eV, or over 10% of a small value.", "search": "Paths were searched with the potential PET-MAD (PET-MAD-S 1.6, learned from r²SCAN without spin), with D3(BJ) added. From 3 choices of reacting atoms it relaxed 80 poses with the bonds half made, tried to climb from 16 of them to saddles, and drove the bonds from 10 other starts, and found 10 paths, repeats included. The choices were of these sorts: end on; side on. One of the lowest paths was then tried in DFT. A lower path, or another reaction altogether, may exist. Any barrier between the gas and the path's start wasn't searched for in DFT. Beside those counts, a second search from 40 new starts, with another learned potential, offered DFT no further path. Paths that begin after some other reaction were refused.", "zero_point_terms": "They are harmonic, from the vibrations of 10 atoms at and around the reacting bonds, with all the others held. DFT's are from central differences of 0.03 Å, which soften the turning of an X–H, so that a free H₂'s or HF's reads up to about 200i cm⁻¹. "}, "known_errors": ["Where 17 saddles from the same search were set against experiments, mostly for small molecules on silicon and metals, r²SCAN+rVV10's energy from the gas was off by 0.38 eV on average (70% of their mean size), and too low in 16. Against seven measured activation energies of eliminations from silanes, halodisilanes and germanes in the gas, r²SCAN+rVV10 with zero-point terms was off by 0.18 eV on average (8%), and missed our mark on the changes between like reactions (0.28 eV off, or about 100% of their mean size). On those molecules ωB97M-V (7%) and CCSD(T) (5%) met our marks. The highest step of one atom's removal didn't predict the measured activation energies of eight whole etches of Si and SiO₂, and missed our mark. Three of those, all by halogens or their atoms, had a stage for which no path to a stable product was found, and the other five were off by 0.8 eV on average (about 80%). These checks, and any counts of repeated searches, are from calculations in our DFT code, another code. The quickest 26 of 28 steps that were searched afresh in both codes had the same sort of outcome, though in one a search found only a part of the path. Their r²SCAN+rVV10 barriers and other energies differed by a mean 0.018 eV (under 2%), and by at most 0.05 eV but for two reaction energies (0.13 and 0.28 eV), whose searches probably found different products. The other 2 weren't compared.", "In a random 44 steps with a whole barrier, a harder search from another seed moved that by a mean 0.04 eV (3%), and lowered no highest saddle by over 0.05 eV, but in two it found only a barrier 0.3 or 0.5 eV (5 or 48%) higher. Of eight with a partial or stray path, it lowered one by 1.05 eV (75% of those barriers' mean). Of 11 with no barrier, it gave a saddle in one. ", "Energies are electronic ones, extrapolated to no smearing, with no zero-point, thermal or entropy terms and no spin–orbit coupling. They hold for this slab and coverage, and the slab's size wasn't varied for this case.", "Only this bond was searched, so the etchant may react more easily at another. "], "doubts": ["This is the flat monohydride, whereas a wafer that was last cleaned in HF is rougher and richer in H.", "Some of these results are doubtful; see the notes after them."], "reacting_bonds": {"mechanism_searched": "A search for the cleavage of just this bond found no path from the whole etchant and surface. So this one asked only for one F–F bond's parting beside it, and the equation tells what followed.", "how_the_search_began": "side on", "bonds_to_break": ["F81–F82"], "pairs_that_the_search_drew_together": ["C49–F81", "Si52–F82"], "bonds_free_to_break_or_stay": ["C49–Si52"]}, "outcome": "No barrier was found along this path. DFT followed it downhill to the reacted state. It starts 0.15 eV below the reactants apart, with the gas's nearest atom 2.8 Å from one of the surface's.", "values": [{"quantity": "barrier from the path's start to its end", "definition": "No saddle was found, in r²SCAN+rVV10. The other methods didn't test that.", "eV": {"r²SCAN+rVV10": 0.0}}, {"quantity": "reaction energy", "definition": "The energy of the path's end less that of the reactants apart. It's negative where the step releases energy. The product is the minimum in which this path ends, and may not be the lowest.", "eV": {"r²SCAN+rVV10": -7.82, "HSE06-D3(BJ)": -7.66, "rev-vdW-DF2": -7.43, "RPBE": -6.92}, "agreement": "The slab's 3 methods with dispersion agree on the sign, and span 0.39 eV, or 5% of r²SCAN+rVV10's value. RPBE, without dispersion, has the same sign as r²SCAN+rVV10.", "zero_point_term_to_add_eV": {"r²SCAN+rVV10": 0.06}}], "states": {"about": "All of these are r²SCAN+rVV10's, unless a key names another method. An atom's number is its place in the cell, and a bonded neighbour is any atom within about 1.3 times the sum of the covalent radii, which at a saddle can be a mere contact. Energies count from the surface before the step, with any arriving gas far away. Stiff vibrations are the harmonic ones above 1300 cm⁻¹, of the atoms around the reacting bonds alone. A slab's gap and edges are those of the whole thin slab at its k-points, surface states and underside included, so they aren't the material's own. Those points omit Γ, so they can overstate even the slab's gap, and serve only to compare states. Where a molecule has no bound empty level, its LUMO is a state of its box. The dipole is the whole cell's, and is positive where its positive end is on top. Bader's charges are left out where their basins were doubtful, and on a slab with covalent bonds between like atoms, where their signs can mislead. Hirshfeld's are on another scale, and are usually several times smaller. ", "in_order": [{"state": "the surface before the step", "is": "a minimum", "lengths_Å": {"C49–Si52": 1.98}, "stiff_vibrations_per_cm": [2157, 3012], "bonded_neighbours_Å": {"C49": "H73 1.10, Si48 1.96, Si41 1.96, Si52 1.98", "Si52": "H76 1.49, C49 1.98, Si44 2.38, Si43 2.38"}, "hirshfeld_charges_e": {"C49": -0.25, "Si52": 0.16}, "gap_eV": {"r²SCAN+rVV10": 1.65, "HSE06-D3(BJ)": 2.08}, "band_edges_from_the_vacuum_eV": {"r²SCAN+rVV10": {"highest_filled": -5.2, "lowest_empty": -3.55}, "HSE06-D3(BJ)": {"highest_filled": -5.43, "lowest_empty": -3.35}}, "dipole_e_Å": 0.09}, {"state": "the arriving gas", "is": "a molecule of F₂", "lengths_Å": {"F81–F82": 1.4}, "bonded_neighbours_Å": {"F81": "F82 1.40", "F82": "F81 1.40"}, "hirshfeld_charges_e": {"F81": 0.0, "F82": 0.0}, "homo_lumo_gap_eV": {"r²SCAN+rVV10": 4.66, "HSE06-D3(BJ)": 7.13}}, {"state": "the path's start", "is": "no minimum, but the point from which DFT's free relaxation began, as the potential's search placed it", "energy_eV": -0.15, "lengths_Å": {"F81–F82": 1.47, "C49–F81": 3.86, "Si52–F82": 4.08, "C49–Si52": 1.98}}, {"state": "the path's end", "is": "a minimum", "energy_eV": -7.82, "lengths_Å": {"F81–F82": 2.64, "C49–F81": 4.92, "Si52–F82": 4.6, "C49–Si52": 1.99}, "stiff_vibrations_per_cm": [2171, 3013], "bonded_neighbours_Å": {"C49": "H73 1.10, Si41 1.96, Si48 1.96, Si52 1.99", "Si52": "H76 1.49, C49 1.99, Si43 2.38, Si44 2.39", "F81": "Si53 1.60", "F82": "Si50 1.60"}, "hirshfeld_charges_e": {"C49": -0.24, "Si52": 0.17, "F81": -0.19, "F82": -0.2}, "gap_eV": {"r²SCAN+rVV10": 1.66, "HSE06-D3(BJ)": 2.11}, "dipole_e_Å": -0.13, "other_bonds_since_the_reactants": "Si50–F82 and Si53–F81 formed, and Si50–Si53 parted"}]}, "structures": {"about": "Positions in Å of the reacting groups and the atoms that hold them, with the vacuum along +z. The minima and saddles are r²SCAN+rVV10's. The slab is periodic in its plane, so two bonded atoms may be printed a cell apart.", "the path's start": "Si41 4.06 6.47 13.71; Si43 3.98 1.48 13.69; Si44 6.67 4.17 13.71; Si48 1.67 4.09 13.71; C49 3.25 4.89 14.55; Si50 5.84 7.53 14.94; Si52 4.64 3.50 14.78; Si53 7.63 5.92 14.95; H73 2.98 5.17 15.58; H76 4.81 3.29 16.24; F81 5.34 5.56 17.73; F82 5.09 4.50 18.71", "the path's end": "Si41 4.00 6.50 13.70; Si43 3.98 1.49 13.70; Si44 6.68 4.15 13.72; Si48 1.66 4.10 13.69; C49 3.24 4.91 14.54; Si50 5.14 8.17 14.99; Si52 4.63 3.51 14.78; Si53 8.28 5.31 15.00; H73 2.96 5.17 15.57; H76 4.79 3.34 16.25; F81 7.69 5.99 16.33; F82 5.67 7.69 16.42"}, "notes_on_the_results": {"doubts": ["By the path's end, Si50–Si53 parted too. The search didn't ask for that, and the energies include it."]}, "run_times": ["r²SCAN+rVV10 relaxation in VASP, with the learned potential PET-MAD choosing the steps (80 atoms): 1,635 s on 16 vCPUs (AMD EPYC).", "r²SCAN+rVV10 single point in VASP, after a rough start in RPBE, 8 runs (80 to 82 atoms): 174 to 11,339 s each on 32 vCPUs (AMD EPYC, Intel Xeon).", "search for the step's paths with the learned potential PET-MAD and D3(BJ), 2 runs (82 atoms): 631 to 5,597 s each on 16 vCPUs (AMD EPYC).", "starts for a second search with the learned potential PET-MAD and D3(BJ), 2 runs (82 atoms): 294 to 318 s each on 8 vCPUs (AMD EPYC).", "searches for saddles and their ends with a learned potential, and not DFT, 2 runs (82 atoms): 128 to 180 s each on one shared H100.", "search for the lowest product with the learned potential PET-MAD and D3(BJ) (82 atoms): 218 s on 16 vCPUs (AMD EPYC).", "r²SCAN+rVV10 relaxation in VASP, with the learned potential PET-MAD choosing the steps, 5 runs (80 to 82 atoms): 206 to 383 s each on 32 vCPUs (AMD EPYC, Intel Xeon).", "r²SCAN+rVV10 relaxation of a molecule in VASP, with the learned potential PET-MAD choosing the steps (2 atoms): 123 s on 8 vCPUs (AMD EPYC).", "r²SCAN+rVV10 single point of a molecule in VASP, after a rough start in RPBE (2 atoms): 95 s on 8 vCPUs (AMD EPYC).", "rev-vdW-DF2 single point of a molecule in VASP, after a rough start in RPBE (2 atoms): 82 s on 8 vCPUs (AMD EPYC).", "RPBE single point of a molecule in VASP, after a rough start in RPBE (2 atoms): 48 s on 8 vCPUs (AMD EPYC).", "HSE06-D3(BJ) single point of a molecule in VASP, after a rough start in RPBE (2 atoms): 30 s on 8 vCPUs (AMD EPYC).", "rev-vdW-DF2 single point in VASP, after a rough start in RPBE, 5 runs (80 to 82 atoms): 212 to 351 s each on 16 vCPUs (AMD EPYC, Intel Xeon).", "RPBE single point in VASP, after a rough start in RPBE, 5 runs (80 to 82 atoms): 140 to 254 s each on 16 vCPUs (AMD EPYC).", "HSE06-D3(BJ) single point in VASP, after a rough start in RPBE, 5 runs (80 to 82 atoms): 446 to 1,129 s each on 32 vCPUs (AMD EPYC, Intel Xeon).", "r²SCAN+rVV10 force constants by finite differences in VASP, 4 runs (80 to 82 atoms): 2,975 to 3,889 s each on 32 vCPUs (AMD EPYC).", "r²SCAN+rVV10 force constants by finite differences in VASP (2 atoms): 323 s on 8 vCPUs (AMD EPYC).", "r²SCAN+rVV10 search for saddles and their ends in VASP, with the learned potential PET-MAD choosing the steps (82 atoms): 6,111 s on 32 vCPUs (AMD EPYC).", "search for open lines to the bond with the learned potential PET-MAD and D3(BJ) (82 atoms): 725 s on 16 vCPUs (AMD EPYC).", "search for an intact product with the learned potential PET-MAD and D3(BJ) (82 atoms): 467 s on 16 vCPUs (AMD EPYC)."]}